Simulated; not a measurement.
{"formula": "Ca2NiPtO6", "space_group": "P2_1/c", "property": "magnetic moments under pressure", "method": {"name": "r²SCAN+U (U = 2.4 eV on Ni), from cells of slightly less and more volume with the shape and atoms relaxed, at 0 K", "program": "dft", "known_error": "In our tests of r²SCAN on three strongly magnetic metals, the net moment's fall with pressure was within 12% of the measured one in two of them, but three times too small in YFe₂, and in 29 crystals whose d ln m/d ln V was 1 or more, another meta-GGA found no magnetic order in half, and typically differed by a factor of two in the rest."}, "notes": ["The values leave out spin–orbit coupling.", "The remaining notes are on the crystal's structure and ground state.", "The magnetic orders were compared without spin–orbit coupling, which is strong on Pt, and can change which is lowest.", "r²SCAN+U can choose the wrong magnetic order, or give one to a crystal that really has none."], "caution": "The crystal's structure or ground state is in some doubt; see the notes after the results.", "structure": {"cell": {"a": 5.353, "b": 5.567, "c": 9.282, "beta": 124.97}, "sites": [["Ca", "4e", 0.2321, 0.0638, 0.7483], ["Ni", "2a", 0, 0, 0], ["Pt", "2d", 0.5, 0, 0.5], ["O", "4e", 0.1517, 0.1945, 0.4509], ["O", "4e", 0.2591, 0.7061, 0.4481], ["O", "4e", 0.3524, 0.0299, 0.2526]], "relaxed_in": "r²SCAN+U (U = 2.4 eV on Ni)", "starting_structure": "a calculated one from the Alexandria database"}, "values": {"log_moment_slope_with_log_volume": 1.12, "hydrostatic_bulk_modulus_GPa": 143}, "ground_state": {"method": "r²SCAN+U", "program": "dft", "energy_above_hull_meV_per_atom": 59, "magnetic_order": "ferrimagnetic"}, "notes_on_the_results": {"notes": ["With 2% less and more volume (steps of 0.02 in ln V), and the shape and atoms relaxed, in the same magnetic order, the pressure changes by +2.95 and −2.76 GPa, which is a bulk modulus of 143 GPa. Each 1% of volume changes a by 0.34%, b by 0.30% and c by 0.37%, and the angles too.", "The integral of the spin density's size, which is 0.33 μB per atom, changes by −2.50% when squeezed and by +1.97% when stretched, so d ln m/d ln V is 1.12.", "The remaining notes are on the crystal's structure and ground state.", "The crystal comes out as a metal with its U, which suits insulators: a U favours moments, and an order of charges or orbitals that would open a gap can be missed.", "Spin–orbit coupling takes the ground state's density of states at the Fermi level from 0.42 to 0.33 per eV per atom."]}, "run_times": {"this_property": ["r²SCAN+U relaxation in a fixed cell, 7 runs (20 atoms, 392 k-points, spin-polarised): from 53 s (2 steps) to 2.0 min (4 steps) on 16 vCPUs (AMD EPYC), summing to 9.7 min."]}}